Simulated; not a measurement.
{"formula": "MnFe2GeH", "space_group": "P4/mmm", "property": "band gap", "method": {"name": "HSE06, without phonons or spin–orbit coupling", "program": "dft", "known_error": "In our tests HSE06 closed several narrow gaps, of up to 0.3 eV, and an optical one of 0.75 eV. A zero can also be false where the real crystal has a lower symmetry."}, "notes": ["The run keeps the crystal's symmetry, so it could miss a gap that needs orbitals or charges to order.", "The remaining notes are on the crystal's structure and ground state.", "r²SCAN can give a metal moments that are too large, or that the real one lacks, and can choose the wrong order."], "structure": {"cell": {"a": 3.699, "c": 3.795}, "sites": [["Mn", "1a", 0, 0, 0], ["Fe", "2e", 0, 0.5, 0.5], ["Ge", "1c", 0.5, 0.5, 0], ["H", "1b", 0, 0, 0.5]], "relaxed_in": "r²SCAN", "starting_structure": "a calculated one, made by putting other elements into a structure from the Materials Project or the Crystallography Open Database and relaxing it with the learned potential PET-OMat"}, "values": {"band_gap_eV": 0.0}, "ground_state": {"method": "r²SCAN", "program": "dft", "energy_above_hull_meV_per_atom": 49, "band_gap_eV": 0.0, "magnetic_order": "ferromagnetic"}, "notes_on_the_results": {"notes": ["Neither spin has a gap at the Fermi level in HSE06."]}, "run_times": {"this_property": ["HSE06 single point with band energies, 2 runs (5 atoms, 250 k-points, bands at 9 k-points, spin-polarised): 19 to 36 s each on 16 vCPUs.", "PBEsol+U single point (5 atoms, 54 k-points, spin-polarised): 7 s on 4 vCPUs (Intel Xeon).", "PBEsol+U search for the lowest filling of the orbitals (5 atoms, 54 k-points, spin-polarised, light settings): 63 s on 4 vCPUs (Intel Xeon).", "PBEsol+U single point (5 atoms, 54 k-points, spin-polarised): 7 s on 4 vCPUs (Intel Xeon).", "Together these used 20 vCPU-minutes."]}}